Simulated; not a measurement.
{"material": "amorphous SiO₂/largely crystalline HfO₂ with an oxide layer of 75% Ba and 25% Ca", "family": "dipole layers between amorphous silica and largely crystalline hafnia", "design": {"dopant": "Ca", "codopant": "Ba", "share": 75}, "added_cations_1e14_per_cm2": {"Ba": 5.44, "Ca": 1.81}, "method": "Learned potentials made this structure. NEP89 quenched the two films, and PET-MAD relaxed them, and then, with every mass set to 25 u, melted the middle of the stack at 5000 K, held it at 3200 K for 4.5 ps, cooled it to 1400 K in 9 ps and then to 100 K, and relaxed it. r²SCAN at 500 eV (PAW, Γ point, dipole correction) then relaxed it for up to 12 steps, towards 0.12 eV/Å. Atoms tagged 0 stayed where the potentials put them, and those tagged 2 moved as one body. The undoped stacks' and crystalline oxides' values were calculated beforehand in the DFT code, with the same PAW files. A threshold shift is the vacuum step of a blank, which is the same stack with a layer of HfO₂, less this stack's.", "check_against_measurements": "This method missed its check: for six elements, differences between mean shifts were 0.32 V off, where 0.25 was allowed and predicting no change gives 0.44. That supports a large change's direction, and not its size. The other quantities are unchecked. No measured shift was compared for Ba. No measured shift was compared for Ca.", "limits": "There is no silicon channel, gate metal or fixed charge, and the layer was put at the interface by hand. The potentials have no explicit long-range electrostatics. PET-MAD's energies favour large dipoles more than r²SCAN's do, so it probably exaggerates differences between layers. The slab's free faces can set its gap. The melt's height is fixed by an assumed volume for each oxide, which the added thickness mostly repeats.", "note": "This is one small glass. Its step scatters from glass to glass by 0.6 to 1.2 V, depending on the layer, so only the mean of many is a prediction. A state's shares are as the DFT code divides it among the atoms, and another division would give other shares.", "zero_of_the_shifts": "The blank only adds HfO₂ to HfO₂, which should shift nothing, yet its vacuum step lies 0.26 ± 0.05 V from that of the stack with no layer, for an unknown cause. So the zero of these shifts is unsure by about that much, and those from the blank were mostly more negative than the measured ones.", "threshold_shift_of_all_cells_V": {"mean": -1.33, "standard_error": 0.085, "cells": 128, "mean_from_the_stack_with_no_layer": -1.065}, "r2SCAN": {"vacuum_step_hafnia_less_silica_eV": -1.557, "slab_gap_eV": 4.019, "highest_filled_state_shares": {"Si": 0.0, "O": 0.93, "Hf": 0.04, "Ba": 0.01, "Ca": 0.01}, "lowest_empty_state_shares": {"Si": 0.0, "O": 0.39, "Hf": 0.61, "Ba": 0.0, "Ca": 0.0}, "threshold_shift_V": -0.845, "largest_force_left_eV_per_angstrom": 0.238, "dopants": {"Ba": {"effective_coordination_number": 5.39, "oxygen_bond_angstrom": 2.692, "share_of_its_oxygens_on_Si": 0.72, "share_of_its_oxygens_on_Hf": 0.32}, "Ca": {"effective_coordination_number": 4.33, "oxygen_bond_angstrom": 2.292, "share_of_its_oxygens_on_Si": 0.67, "share_of_its_oxygens_on_Hf": 0.44}}, "Si_O_Si_bridges": 42, "oxygens_on_one_Si": 12, "O_O_bonds": 0}, "structure_from_the_learned_potentials": {"cell_angstrom": [10.5, 10.5, 29.0], "elements": "Si O O O O O Si Si Si O O Si O O O O Si O Si O O Si Si O O O Si O O Si O O Si Si O Si O Si O O Si Si Si O O O O O Si O O O O O O O O O Si O O O Si O Si O Si O O O Si O Hf Hf Hf O O O O O O O O O O O O Hf Hf Hf O O Hf Hf Hf O Hf Hf O Hf Hf O O O O O Hf O O O Hf Hf O Hf O O O Hf O Hf O O O O O O O O Hf O O O O O O Hf Hf Hf O Hf O O O O O Ba O O O O O Ca O Ba Ba Ba O Ca Ba Ba", "tags": "1110001011101001010110000001010001111000110010010101001010110110100101012222112221122111111211222121212111221111211122122111122222122121222111221111111111111111", "positions_angstrom": [[9.561, 6.042, 10.846], [9.086, 5.019, 9.65], [4.574, 10.162, 9.992], [1.648, 9.165, 5.454], [3.771, 7.743, 5.076], [7.476, 1.032, 5.717], [1.229, 3.085, 13.192], [8.667, 5.42, 8.13], [6.467, 4.576, 15.272], [0.571, 1.8, 12.334], [4.124, 1.976, 10.941], [5.131, 8.196, 5.863], [8.312, 0.749, 13.574], [7.151, 5.95, 8.01], [3.136, 3.356, 7.02], [5.915, 7.226, 11.051], [9.757, 3.975, 6.108], [7.882, 3.798, 15.07], [4.71, 3.02, 6.992], [2.237, 0.021, 11.34], [1.828, 4.268, 9.236], [0.182, 9.459, 6.07], [2.316, 7.725, 5.772], [6.136, 0.165, 7.739], [9.752, 8.157, 5.733], [8.655, 4.036, 7.297], [6.038, 0.501, 6.18], [3.805, 7.354, 12.554], [9.465, 2.635, 5.303], [1.885, 5.06, 10.644], [4.958, 1.707, 6.054], [1.26, 6.576, 5.353], [10.224, 6.617, 5.918], [3.863, 0.361, 11.316], [0.04, 3.682, 14.084], [5.48, 2.501, 10.101], [8.473, 8.693, 14.414], [5.891, 5.716, 7.022], [1.317, 1.88, 8.321], [0.708, 3.971, 6.825], [6.04, 10.392, 9.311], [4.207, 7.058, 11.06], [0.189, 0.71, 8.48], [9.818, 6.382, 7.489], [7.59, 9.062, 12.108], [0.458, 9.828, 7.646], [9.933, 0.17, 5.354], [6.571, 1.25, 10.069], [9.016, 1.282, 6.071], [1.714, 4.099, 11.948], [6.062, 6.858, 5.847], [10.459, 0.47, 10.074], [9.345, 1.273, 7.691], [4.539, 5.926, 7.913], [3.641, 7.766, 9.719], [2.402, 7.455, 7.383], [8.685, 7.378, 10.48], [9.585, 5.311, 5.18], [0.664, 0.359, 11.564], [3.446, 5.576, 10.751], [4.741, 8.423, 7.434], [4.525, 10.461, 12.706], [8.703, 9.765, 13.169], [5.104, 2.772, 8.536], [7.294, 8.139, 10.79], [5.697, 9.625, 5.357], [1.774, 3.389, 7.89], [0.708, 6.19, 10.673], [5.662, 4.224, 6.422], [9.183, 5.48, 12.271], [3.788, 7.325, 8.19], [7.002, 9.125, 9.56], [4.449, 4.522, 23.484], [7.949, 9.775, 23.502], [6.199, 1.858, 22.387], [7.949, 0.743, 22.11], [2.746, 4.511, 19.965], [2.788, 0.004, 16.489], [6.201, 8.48, 23.871], [4.45, 3.269, 21.899], [7.953, 8.524, 21.917], [4.441, 7.183, 18.306], [0.731, 0.016, 18.928], [6.197, 5.669, 23.917], [6.196, 0.424, 23.923], [2.547, 2.769, 14.072], [6.255, 1.977, 20.223], [4.46, 8.444, 19.848], [6.472, 0.771, 18.275], [6.119, 5.889, 18.463], [6.239, 7.27, 20.27], [4.449, 0.742, 22.102], [2.633, 5.991, 18.492], [9.688, 6.48, 18.315], [4.449, 9.776, 23.499], [0.949, 0.743, 22.103], [0.949, 4.524, 23.489], [7.852, 3.339, 19.735], [4.451, 8.522, 21.915], [2.491, 0.802, 18.232], [7.948, 4.522, 23.488], [1.098, 7.604, 18.259], [2.699, 0.426, 23.92], [6.077, 4.48, 19.914], [1.591, 2.614, 17.836], [2.688, 1.99, 20.221], [2.701, 7.112, 22.396], [9.696, 3.23, 23.862], [0.554, 5.075, 18.8], [6.638, 10.231, 16.485], [4.419, 3.256, 19.663], [1.137, 8.849, 19.8], [9.702, 8.482, 23.873], [7.755, 8.715, 19.795], [8.267, 5.123, 18.833], [7.638, 2.359, 18.003], [7.95, 5.998, 22.104], [9.698, 1.861, 22.391], [2.683, 7.336, 20.305], [9.701, 7.113, 22.397], [2.701, 5.671, 23.917], [9.711, 2.556, 20.181], [5.954, 9.782, 19.617], [8.261, 10.139, 18.551], [4.348, 4.617, 18.095], [2.7, 3.23, 23.855], [0.944, 3.27, 21.905], [9.7, 0.425, 23.924], [2.699, 1.859, 22.386], [7.949, 3.27, 21.902], [9.668, 7.725, 20.074], [9.699, 5.67, 23.917], [0.951, 5.995, 22.103], [3.037, 9.751, 19.497], [0.95, 8.521, 21.915], [8.394, 9.006, 16.51], [0.949, 9.777, 23.498], [6.2, 7.113, 22.395], [6.198, 3.228, 23.856], [1.082, 3.318, 19.703], [2.318, 5.818, 16.578], [9.543, 7.065, 16.406], [4.45, 5.995, 22.098], [2.699, 8.483, 23.869], [4.527, 1.687, 18.167], [5.767, 8.085, 13.894], [10.237, 9.794, 12.436], [6.515, 5.539, 16.587], [6.385, 5.626, 14.012], [9.96, 10.005, 16.31], [7.71, 7.601, 18.127], [9.144, 5.59, 14.464], [5.168, 3.582, 15.248], [9.539, 2.029, 16.088], [4.437, 4.266, 12.79], [4.645, 1.016, 14.996], [6.123, 3.658, 10.961], [3.069, 3.806, 16.229], [1.419, 8.387, 15.792], [8.348, 2.911, 12.145]]}, "structure_after_r2SCAN": {"cell_angstrom": [10.5, 10.5, 29.0], "elements": "Si O O O O O Si Si Si O O Si O O O O Si O Si O O Si Si O O O Si O O Si O O Si Si O Si O Si O O Si Si Si O O O O O Si O O O O O O O O O Si O O O Si O Si O Si O O O Si O Hf Hf Hf O O O O O O O O O O O O Hf Hf Hf O O Hf Hf Hf O Hf Hf O Hf Hf O O O O O Hf O O O Hf Hf O Hf O O O Hf O Hf O O O O O O O O Hf O O O O O O Hf Hf Hf O Hf O O O O O Ba O O O O O Ca O Ba Ba Ba O Ca Ba Ba", "tags": "1110001011101001010110000001010001111000110010010101001010110110100101012222112221122111111211222121212111221111211122122111122222122121222111221111111111111111", "positions_angstrom": [[9.596, 5.979, 10.82], [9.129, 4.959, 9.616], [4.562, 10.151, 9.91], [1.648, 9.165, 5.454], [3.771, 7.743, 5.076], [7.476, 1.032, 5.717], [1.45, 2.984, 13.049], [8.667, 5.42, 8.13], [6.871, 4.253, 14.839], [0.598, 1.684, 12.388], [4.184, 1.946, 10.918], [5.131, 8.196, 5.863], [8.408, 0.473, 13.467], [7.151, 5.95, 8.01], [3.136, 3.356, 7.02], [5.89, 7.122, 10.997], [9.757, 3.975, 6.108], [8.09, 3.325, 14.289], [4.71, 3.02, 6.992], [2.291, -0.01, 11.29], [1.866, 4.331, 9.173], [0.182, 9.459, 6.07], [2.316, 7.725, 5.772], [6.136, 0.165, 7.739], [9.752, 8.157, 5.733], [8.655, 4.036, 7.297], [6.038, 0.501, 6.18], [3.864, 7.392, 12.608], [9.465, 2.635, 5.303], [1.899, 5.08, 10.592], [4.958, 1.707, 6.054], [1.26, 6.576, 5.353], [10.224, 6.617, 5.918], [3.92, 0.33, 11.281], [0.515, 3.675, 14.147], [5.522, 2.448, 10.063], [8.786, 8.326, 14.163], [5.891, 5.716, 7.022], [1.317, 1.88, 8.321], [0.708, 3.971, 6.825], [6.049, 10.332, 9.293], [4.204, 7.09, 11.09], [0.189, 0.71, 8.48], [9.818, 6.382, 7.489], [7.563, 8.914, 12.086], [0.458, 9.828, 7.646], [9.933, 0.17, 5.354], [6.606, 1.185, 10.049], [9.016, 1.282, 6.071], [1.712, 3.997, 11.776], [6.062, 6.858, 5.847], [10.463, 0.514, 10.073], [9.345, 1.273, 7.691], [4.539, 5.926, 7.913], [3.632, 7.768, 9.725], [2.402, 7.455, 7.383], [8.651, 7.267, 10.471], [9.585, 5.311, 5.18], [0.724, 0.286, 11.522], [3.429, 5.62, 10.788], [4.741, 8.423, 7.434], [4.648, 10.365, 12.601], [8.826, 9.504, 13.013], [5.104, 2.772, 8.536], [7.25, 8.028, 10.76], [5.697, 9.625, 5.357], [1.774, 3.389, 7.89], [0.728, 6.211, 10.636], [5.662, 4.224, 6.422], [9.31, 5.297, 12.203], [3.788, 7.325, 8.19], [6.986, 9.045, 9.54], [5.494, 4.152, 23.014], [8.994, 9.404, 23.032], [7.243, 1.487, 21.917], [8.994, 0.372, 21.64], [3.754, 4.157, 19.457], [3.924, -0.466, 16.053], [7.245, 8.11, 23.401], [5.494, 2.899, 21.429], [8.997, 8.153, 21.446], [5.54, 6.89, 17.768], [1.773, -0.438, 18.389], [7.241, 5.299, 23.446], [7.24, 0.053, 23.453], [2.842, 2.555, 13.697], [7.305, 1.617, 19.79], [5.504, 8.075, 19.379], [7.424, 0.416, 17.945], [7.178, 5.509, 18.012], [7.26, 6.872, 19.812], [5.494, 0.371, 21.632], [3.736, 5.663, 17.961], [10.772, 6.11, 17.834], [5.493, 9.406, 23.029], [1.993, 0.373, 21.632], [1.993, 4.153, 23.019], [8.903, 2.977, 19.273], [5.496, 8.151, 21.445], [3.541, 0.378, 17.75], [8.992, 4.151, 23.017], [2.139, 7.23, 17.758], [3.743, 0.056, 23.45], [7.148, 4.11, 19.472], [2.568, 2.15, 17.407], [3.713, 1.638, 19.76], [3.745, 6.742, 21.926], [10.74, 2.86, 23.392], [1.631, 4.667, 18.172], [7.51, 9.892, 16.186], [5.439, 2.927, 19.206], [2.191, 8.445, 19.312], [10.746, 8.112, 23.402], [8.788, 8.31, 19.349], [9.338, 4.738, 18.336], [8.59, 1.998, 17.562], [8.994, 5.627, 21.634], [10.743, 1.49, 21.921], [3.755, 6.942, 19.808], [10.745, 6.743, 21.927], [3.745, 5.3, 23.447], [10.749, 2.182, 19.72], [7.012, 9.407, 19.273], [9.278, 9.736, 18.101], [5.425, 4.33, 17.694], [3.745, 2.86, 23.384], [1.989, 2.9, 21.435], [10.744, 0.055, 23.454], [3.744, 1.489, 21.915], [8.993, 2.9, 21.432], [10.712, 7.312, 19.598], [10.743, 5.3, 23.447], [1.995, 5.624, 21.633], [4.082, 9.388, 19.069], [1.994, 8.15, 21.445], [9.267, 8.67, 16.148], [1.993, 9.407, 23.028], [7.244, 6.742, 21.925], [7.242, 2.858, 23.386], [2.114, 2.942, 19.217], [3.437, 5.596, 16.036], [10.49, 6.789, 15.972], [5.495, 5.625, 21.628], [3.744, 8.112, 23.399], [5.547, 1.325, 17.774], [5.949, 7.761, 14.174], [10.326, 9.624, 12.26], [7.563, 5.102, 16.09], [6.556, 5.44, 13.771], [10.756, 9.683, 15.611], [8.676, 7.198, 17.69], [9.47, 5.339, 14.384], [5.53, 3.353, 15.004], [9.963, 1.631, 15.41], [4.558, 4.252, 12.656], [5.855, 0.851, 14.565], [6.218, 3.613, 10.868], [3.377, 3.415, 15.728], [2.278, 8.152, 15.153], [8.499, 2.786, 11.72]]}, "run_times": ["melt and quench of 2 cells with the learned potential PET-MAD, 64 runs (160 atoms): 2,040 to 4,809 s each on 4 vCPUs (AMD EPYC, Intel Xeon).", "r²SCAN relaxation, 128 runs (160 atoms): 93 to 1,182 s each on 16 vCPUs (AMD EPYC, Intel Xeon).", "HSE06 single point, 4 runs (160 atoms): 399 to 710 s each on 16 vCPUs (AMD EPYC, Intel Xeon)."]}